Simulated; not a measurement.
{"formula": "Zr5Ga2Bi", "space_group": "I4/mcm", "property": "orbital make-up of the electronic states", "method": {"name": "r²SCAN, with Löwdin's projections of the states", "program": "our DFT code", "known_error": "In our tests on 61 crystals, our DFT code and VASP agreed within 0.05 eV on a centre and 1 point on a share nine times in ten, but another choice of orbitals often changes a share by 10 to 60% of itself, and typically moves a centre by 0.1 eV, or by 0.3 for an early metal's d and 0.7 for a metal's p."}, "notes": ["Our DFT code projects the states on free atoms' orbitals, made orthogonal by Löwdin's method, and our own script averages over energy, so counts and shares are approximate.", "A shell's centre is the mean energy of the middle 80% of its filled states, over all its element's atoms, and its marks are the means around their 10% and 90% points. Its count includes its share of the bonds, so a formally empty shell has one too.", "Energies are from the Fermi level, and states are counted down to −17 eV. A shell may have gaps between its marks, so its centre is a mean and needn't be a level. Weight in a distant band can pull a mark far out, and the centre too.", "Densities of states are of both spins, and are converged to about 5%, except beside narrow peaks and in dips. Those at the Fermi level are averaged over about 0.1 eV, so beside a steep edge they take in its tail.", "The rest of the states lies in shells that aren't named, such as most elements' outer s, or in no orbital, as between the atoms. Most metals' empty p shells aren't projected on, so their neighbours' counts and shares take in part of that weight.", "These states are calculated without spin–orbit coupling, which would split Bi 6p."], "values": {"filled_shells": {"Zr 4d": {"electrons_per_atom": 3.1, "centre_eV": -1.35, "lower_mark_eV": -4.6, "upper_mark_eV": -0.2}, "Ga 4s": {"electrons_per_atom": 1.1, "centre_eV": -6.39, "lower_mark_eV": -7.7, "upper_mark_eV": -3.6}, "Ga 4p": {"electrons_per_atom": 2.4, "centre_eV": -1.97, "lower_mark_eV": -4.9, "upper_mark_eV": -0.6}, "Bi 6s": {"electrons_per_atom": 1.5, "centre_eV": -11.75, "lower_mark_eV": -11.9, "upper_mark_eV": -10.3}, "Bi 6p": {"electrons_per_atom": 3.6, "centre_eV": -3.46, "lower_mark_eV": -4.5, "upper_mark_eV": -1.7}}, "states_at_the_fermi_level_per_eV_per_atom": 0.91, "mean_states_per_eV_per_atom_in_ranges_from_the_fermi_level": {"−1.5 to 0 eV": 1.07, "−0.3 to 0 eV": 1.29, "0 to 0.3 eV": 0.78, "0 to 1.5 eV": 0.52}, "shares_at_the_fermi_level_percent": {"Zr 4d": 87, "Ga 4p": 7, "Bi 6p": 1, "the rest": 5}, "states_at_the_fermi_level_per_eV_per_atom_of_its_element": {"Zr 4d": 1.26, "Ga 4s": 0.016, "Ga 4p": 0.24, "Bi 6s": 0.009, "Bi 6p": 0.069}}, "structure": {"cell": {"a": 7.315, "c": 12.722}, "sites": [["Zr", "4c", 0, 0, 0], ["Zr", "16l", 0.159, 0.659, 0.1466], ["Ga", "8h", 0.3637, 0.8637, 0], ["Bi", "4a", 0, 0, 0.25]], "relaxed_in": "r²SCAN", "starting_structure": "a calculated one from the Alexandria database"}, "ground_state": {"method": "r²SCAN", "program": "our DFT code", "energy_above_hull_meV_per_atom": 24, "magnetic_order": "none"}, "notes_on_the_results": {"notes": ["Within 1.5 eV of the Fermi level the density of states, per eV and atom and averaged over about 0.1 eV, is highest (1.61) at −0.35 eV. It stays above half of that from −0.68 to +0.08 eV. Within 1.5 eV of the Fermi level it is lowest (0.20) at +1.05 eV."]}, "run_times": {"this_property": ["Our DFT code, r²SCAN single point with density of states (16 atoms, 6×6×6 k-mesh, 11×11×11 k-mesh for the density of states): 38 s on 16 vCPUs (AMD EPYC)."]}}